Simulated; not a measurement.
{"material": "amorphous In₉₁Sn₉ oxide", "nominal_atomic_percent": {"In": 35.76, "O": 60.71, "Sn": 3.54}, "how_its_cells_were_made": "The learned potential PET-MAD-S 1.6 cooled 6 melts of about 100 atoms (starting temperature 3300 to 3700 K) at 75 to 660 K/ps, with its pressure corrected to DFT's, to 45% of their starting temperature, and then to 300 K in a few ps. VASP, in r²SCAN+rVV10 without spin, then relaxed each glass's atoms and volume at 0 K. Springs kept the hot anions from pairing. So fast a quench leaves more disorder than a real glass has, and the composition may really crystallise or unmix.", "cell": "Number 5 of 6. One cell's values scatter about the glass's.", "atoms_in_the_cell": {"In": 36, "O": 62, "Sn": 4}, "structure": {"method": "A learned potential's quench, last relaxed in r²SCAN+rVV10 by our DFT code.", "cubic_cell_side_angstrom": 11.122, "positions_angstrom": {"In": [[10.15, 2.96, 7.81], [0.91, 4.4, 5.05], [10.73, 9.49, 9.05], [5.54, 0.55, 6.98], [6.86, 3.37, 8.12], [3.33, 9.13, 9.36], [6.27, 5.89, 10.97], [0.85, 4.49, 1.4], [7.51, 2.33, 0.45], [2.56, 2.07, 2.87], [8.36, 0.45, 8.98], [1.99, 1.21, 10.74], [3.01, 2.76, 7.62], [6.13, 8.4, 2.63], [5.17, 5.1, 2.8], [1.14, 7.99, 6.61], [2.23, 7.37, 3.66], [4.69, 3.92, 5.34], [3.05, 6.86, 0.69], [3.68, 10.2, 1.71], [5.41, 0.5, 10.32], [4.02, 3.56, 10.75], [10.05, 2.15, 2.78], [0.94, 0.37, 7.05], [9.16, 6.25, 7.94], [6.95, 8.93, 8.14], [8.18, 10.64, 1.88], [10.86, 10.3, 4.03], [8.41, 4.39, 5.33], [8.49, 5.56, 2.54], [5.77, 1.37, 3.09], [1.17, 5.88, 9.01], [8.96, 7.8, 0.03], [8.31, 0.65, 5.45], [9.4, 4.5, 10.75], [8.66, 8.22, 5.08]], "O": [[4.18, 6.43, 4.07], [6.59, 6.44, 1.91], [8.98, 6.33, 4.39], [6.34, 1.22, 5.05], [2.66, 7.31, 8.27], [10.67, 8.96, 5.61], [9.17, 3.85, 3.48], [0.49, 11.01, 10.43], [10.15, 0.17, 7.94], [4.4, 3.07, 3.27], [8.57, 10.08, 4.06], [2.63, 3.37, 5.61], [10.17, 1.15, 4.63], [8.56, 9.34, 9.51], [3.79, 0.4, 3.53], [2.9, 8.53, 5.37], [3.53, 1.96, 9.52], [7.86, 1.55, 2.4], [7.67, 5.03, 7.2], [0.97, 2.22, 7.98], [7.6, 0.33, 10.98], [2.36, 2.92, 0.84], [7.98, 8.63, 1.6], [6.56, 7.87, 4.57], [1.24, 6.4, 5.24], [5.09, 2.82, 7.04], [5.56, 4.61, 9.4], [0.87, 3.22, 3.27], [8.61, 2.78, 9.56], [10.47, 4.78, 8.98], [1.44, 0.0, 5.07], [5.22, 10.06, 8.84], [1.56, 5.65, 10.95], [1.92, 0.32, 1.66], [5.43, 7.63, 7.6], [6.43, 1.43, 8.79], [2.29, 8.74, 0.13], [8.09, 6.36, 9.91], [1.03, 8.99, 2.82], [10.79, 8.56, 10.96], [4.47, 5.16, 0.85], [9.88, 6.02, 1.04], [10.44, 3.11, 0.88], [3.35, 0.63, 6.88], [5.4, 2.11, 0.65], [2.9, 4.61, 8.77], [5.87, 10.5, 2.09], [1.53, 9.7, 8.01], [4.03, 8.24, 2.21], [7.57, 4.34, 0.74], [10.4, 4.41, 6.29], [5.08, 9.79, 5.77], [4.6, 7.17, 10.2], [6.46, 4.45, 4.34], [8.4, 2.44, 6.72], [8.32, 7.87, 7.05], [3.63, 10.81, 10.84], [10.96, 7.38, 8.24], [10.31, 10.99, 1.99], [4.42, 5.67, 6.48], [7.49, 10.74, 7.14], [2.1, 5.82, 2.36]], "Sn": [[4.34, 6.08, 8.42], [0.67, 9.85, 0.99], [3.33, 10.54, 5.25], [4.9, 7.56, 5.64]]}}, "density": {"method": "The volume that VASP's r²SCAN+rVV10 gave after the learned potential's quench.", "known_error": "It was 4% from the measured density (root mean square) in 45 oxide glasses and dense films.", "g_per_cm3": 6.76}, "thermal_conductivity": {"method": "Calculated by the harmonic theory of Allen and Feldman, in r²SCAN+rVV10 without spin, by our plane-wave PAW DFT code. That relaxed the cell's atoms again at its volume, to 0.003 eV/Å, and found its force constants by perturbation theory, at 500 eV and Γ. They were interpolated to 4×4×4 wavevectors, with the long-ranged forces of the Born charges. A mode's diffusivity sums its couplings to the others by the heat flux, and we gave that sum's delta function a Gaussian's standard deviation of 0.95 meV, which is four spacings of the lower half of the modes. The modes have Bose–Einstein statistics, and the structure is frozen at every temperature. Anharmonicity, the long free paths of sound waves, any electrons' heat and a film's interfaces are left out.", "known_error": "It usually reads low, and it failed its check on films. For about 55 bulk oxide glasses at room temperature, it gave a median 0.8 of the measured value, and 0.65 to 1.1 for eight in ten. About a quarter of those were measured as diffusivities, which we multiplied by our own heat capacities. For 19 oxide and nitride films the median was 0.8 too, but that range was 0.5 to 1.6, and it predicted the changes between one laboratory's films no better than assuming none. In–Zn and In–Ga–Zn oxides read 0.45 to 0.75, and no oxide of Hf or Zr could be checked. Other temperatures are nearly unchecked, and the cold values can be much lower still, as Si₃N₄'s was at 100 K.", "at_300_k_w_per_m_k": 0.794, "along_x_y_and_z_at_300_k_w_per_m_k": [0.815, 0.786, 0.782], "by_temperature_w_per_m_k": {"100 K": 0.455, "150 K": 0.594, "200 K": 0.688, "250 K": 0.751, "300 K": 0.794, "400 K": 0.845, "500 K": 0.872, "600 K": 0.888}}, "dielectric_response": {"method": "Perturbation theory in r²SCAN+rVV10 by our DFT code, on a shifted 2×2×2 mesh, with the ions' part from the harmonic modes at Γ. One soft mode can dominate that part in a cell.", "known_error": "These weren't themselves checked against measurements. In 356 oxide cells both constants were a median 2% above those of a method in VASP, whose static constant erred by about 25% against measured oxides. That one was 1.6 to 1.8 times too high for five of nine films with much La or Zr, and only 0.4 to 0.6 of the four highest measured constants, those of Nb₂O₅, SrTa₂O₆, LaLuO₃ and a bismuth borate.", "electronic_dielectric_constant": 4.56, "static_dielectric_constant": 16.4, "mean_born_charges_e": {"In": 3.26, "O": -2.15, "Sn": 3.92}}, "notes_on_the_results": {"remarks": ["3 of the 6 melts showed Bragg peaks at first, and ended amorphous only when cooled again, faster."]}, "run_times": ["r²SCAN+rVV10 relaxation, perturbation theory with a field and Allen–Feldman sums in our DFT code (102 atoms): 700 s on 16 vCPUs (AMD EPYC)."]}